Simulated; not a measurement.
{"formula": "MoNi4Ru", "space_group": "Cmcm", "property": "Mössbauer parameters", "of": {"nucleus": "99Ru"}, "method": {"name": "r²SCAN", "program": "dft", "known_error": "In our tests its isomer shifts missed 11 measured ones by 0.06 mm/s on average, of a range of 1.9."}, "notes": ["The parameters are for atoms at rest. Velocities are for the γ ray of 89.4 keV. The coupling is eQVzz, for the excited level's tabulated quadrupole moment Q of +231 mb (Stone, IAEA, INDC(NDS)-0833, 2021).", "The hyperfine field rests on the calculated magnetic order, leaves out its orbital and dipolar parts, which can be as large, and isn't given as a value. In our tests on two oxides, with parallel spins, it was 0.9 and 2.9 times the measured one.", "The isomer shift is against Ru metal, from the density at the nucleus by a straight line that is fitted to the measured shifts of 11 sites. Four of those are complex ions, which we calculated in salts of our own choice. We haven't compared this nucleus's calculated couplings with measured ones.", "The gradients are those of the magnetic state, whose order, uneven filling of the orbitals or slight distortion can give a site a gradient or an asymmetry that the structure's symmetry forbids."], "caution": "The crystal's structure or ground state is in some doubt; see the notes after the results.", "structure": {"cell": {"a": 4.975, "b": 13.995, "c": 4.031}, "sites": [["Mo", "4c", 0, 0.1244, 0.25], ["Ni", "8g", 0.246, 0.4584, 0.25], ["Ni", "8g", 0.2489, 0.292, 0.25], ["Ru", "4c", 0, 0.6251, 0.25]], "relaxed_in": "r²SCAN", "starting_structure": "a calculated one from the Alexandria database"}, "values": {"sites": {"Ru": {"isomer_shift_mm_per_s": -0.01, "quadrupole_coupling_mm_per_s": 0.17, "Vzz_1e21_V_per_m2": 2.21, "asymmetry": 0.54, "Vzz_axis": "along a (towards a neighbouring Mo)", "contact_hyperfine_field_T": null}}}, "ground_state": {"method": "r²SCAN", "program": "dft", "energy_above_hull_meV_per_atom": 42, "magnetic_order": "ferromagnetic", "kind_of_order_is_decided_in_this_method": false}, "notes_on_the_results": {"notes": ["At Ru the calculation gives a contact hyperfine field of −6.1 T, counted as positive along the crystal's net spin moment.", "By Löwdin's projections, Ru's d orbitals hold 7.37 electrons, and dxy + dx²−y² − (dxz + dyz)/2 − dz² is −0.01, with z along the axis of Vzz. These counts move charge from anions to cations, so they compare only between sites with like neighbours, and to about 0.03 electron. A positive imbalance makes Vzz more positive, but uneven p orbitals, which aren't counted, often outweigh it.", "The remaining notes are on the crystal's structure and ground state.", "The magnetic order is undecided, since the lowest states are too close to rank with confidence. DFT often gives a metal weak moments that the real one lacks, so this one's may not be real."]}, "run_times": {"this_property": ["r²SCAN single point with electric field gradients, 2 runs (12 atoms, spin-polarised): 36 s (660 k-points) and 2.9 min (1,350 k-points) on 16 vCPUs.", "r²SCAN single point (12 atoms, 660 k-points, spin-polarised): 49 s on 16 vCPUs (AMD EPYC).", "Together these used 70 vCPU-minutes."]}}